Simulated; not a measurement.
{"formula": "RuPS", "space_group": "P2_1/c", "property": "Bader charges", "method": {"name": "r²SCAN, with Bader's analysis of the density", "program": "our DFT code", "known_error": "In our tests on over 100 crystals, our DFT code's and VASP's mean charges of an element differed by 0.01 e in the median, and by about 0.3 e at most, in perchlorates, where our DFT code's match a calculation with all the electrons."}, "notes": ["A Bader charge is not an oxidation state: in a salt it's usually smaller, and in an alloy it also counts how the atoms share the space.", "Our own script averages the atoms' charges, and gives any maximum of the density on a bond between two like atoms of a non-metal or metalloid to those atoms."], "caution": "The crystal's structure or ground state is in some doubt; see the notes after the results.", "values": {"mean_charges_e": {"Ru": 0.43, "P": 0.09, "S": -0.52}, "mean_basin_volumes_Å3": {"Ru": 13.9, "P": 15.1, "S": 16.1}}, "structure": {"cell": {"a": 5.747, "b": 5.772, "c": 5.812, "beta": 110.7}, "sites": [["Ru", "4e", 0.226, 0.0023, 0.2073], ["P", "4e", 0.3489, 0.1216, 0.6278], ["S", "4e", 0.1646, 0.6211, 0.309]], "relaxed_in": "r²SCAN", "starting_structure": "a calculated one from the Materials Project"}, "ground_state": {"method": "r²SCAN", "program": "our DFT code", "energy_above_hull_meV_per_atom": 92, "magnetic_order": "none"}, "notes_on_the_results": {"notes": ["The remaining notes are on the crystal's structure and ground state.", "The crystal lies 92 meV per atom above another structure of this formula, one from our own calculations in space group P2_1/c too but with its atoms arranged differently.", "At its size, the gap in r²SCAN is typically 20 to 40% too narrow, by our tests, and can be under half the real one."]}, "run_times": {"this_property": ["Our DFT code, r²SCAN single point with Bader charges (12 atoms, 240 k-points): 26 s on 4 vCPUs (AMD EPYC)."]}}